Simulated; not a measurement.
{"film": "amorphous In–Zn oxide (In:Zn = 5:1)", "defect": "one added H", "method": "Plane-wave PAW DFT in VASP 6.6.1, with the potentials In_d, Ga_d_GW, Zn, O and H, at 450 eV, in a periodic amorphous cell of about 72 metal atoms, made self-consistent at the one k-point (¼, ¼, ¼). Each run begins with a rough one in PBEsol, which in a charged cell gives a BRMIX warning, as it starts from neutral atoms. Every run is a single point at a structure that r²SCAN relaxed in our DFT code, in a cell that a learned potential had quenched. A defect's structure is a minimum from a search about one site. It needn't be the lowest there, nor its charge the stable one. The cell has one defect for about 100 O, and a uniform background cancels any charge. Its O are matched to the perfect film's by the least movement, which also names any vacant site, and a distance from the defect is from the nearest of that site and its H. r²SCAN and LAK are meta-GGAs, and HSE06 is a screened hybrid. A quadrupole coupling, as NMR sees it, is C_Q = eQV_zz/h, where V_zz is the largest principal value in size of the electric field gradient at the nucleus, with the atoms at rest and no spin. η is that tensor's asymmetry, from 0 to 1, and near 1 the sign of C_Q means little. Q is 2.85783 for ²H, −25.58 for ¹⁷O, 772 for ¹¹⁵In, 107 for ⁷¹Ga and 122 for ⁶⁷Zn, in mb (Pyykkö, Mol. Phys. 116, 1328, 2018), the last good to 8%. The cores are frozen, so their polarisation is left out. The atoms described are any H, any hydroxyl's O, the nearest metal to any H on metal and, where electrons are trapped, the nearby metal or pair of metals whose spheres gain most s electrons in r²SCAN. Beside an H, those must also match the metals that hold the electrons in our DFT code. If that leaves no O or no metal, the most changed one is added, which is that within 4 Å whose 1s level the defect moves most, up or down. In, Ga and Zn count as bonded to O within 2.65, 2.35 and 2.5 Å, and to H within 2.45, 2.2 and 2.25, and H to O within 1.3.", "film's_making": "The film is modelled by 7 cubic, periodic and stoichiometric cells of 174 atoms, with no surface and no hydrogen of their own. A learned potential cooled each from a melt, at 30 K/ps from 1,900 to 700 K, at no pressure. Most compositions were cooled more slowly, but those like this one then tend to crystallise. 1 more of this film's cells was dropped for beginning to crystallise. r²SCAN relaxed the cells to zero pressure, though a cube keeps a shear stress of about 1 GPa, and aged them: it put a vacancy (neutral, and +2) or a proton at each O, or a hydride beside each metal atom, relaxed, undid that and relaxed again, and kept any form that was over 0.04 eV lower with no O–O or metal–metal bond. A wider search can still find lower ones. A sputtered or ALD film isn't made so, and its structure may differ.", "known_errors": "Against PySCF's r²SCAN with all electrons in 11 small molecules, the gradients at In, Ga and Zn were on average 10 to 12% too small with the usual potentials, and 2 to 4% with semicore ones, which free the next s and p shells. With either they were about 4% too small at O, and 3% too large at H. In four cells of amorphous InGaZnO₄, semicore potentials raised In's by 10%, Ga's by 9% and Zn's by 4%. No value here is corrected for that. In five defects' cells with the usual potentials, a cutoff of 600 eV or four k-points moved an element's in r²SCAN by under 1% on average. No larger cell was tried, and no second code has repeated a film.", "lab_check": "Against seven measured couplings of Zn, Ga and O in crystalline oxides and hydroxides, r²SCAN's median miss was 20%, which misses our bar of 15%, LAK's 20% and HSE06's 18%. r²SCAN's were 20 to 26% too small at three Ga, 43% at the one Zn, and up to 17% too large at three O. With semicore potentials, which we tried afterwards, its median miss was 18%. We found none at In or H, or in a film.", "series": "Quadrupole couplings: added H atoms in amorphous In–Zn oxide (In:Zn = 5:1)", "cell": {"name": "cell 2, site 88", "atoms_with_no_defect": "In60 Zn12 O102", "side_Å": 13.31, "film's_density_g/cm³": 6.63}, "charge": "−1", "hydrogen_is": "a hydroxyl", "atoms_within_4_Å_of_the_defect_or_described_below,_by_their_numbers_in_this_cell,_xyz_in_Å": "H 174: 0.00 0.00 0.00; O 76: -0.87 0.28 -0.32; O 110: 1.15 -1.61 0.97; Zn 66: -0.51 2.24 -0.56; Zn 68: 0.48 -2.28 -0.76; O 88: 0.56 2.35 1.07; In 51: -1.47 -0.48 -2.20; In 18: -0.64 -1.74 1.97; O 96: 1.02 1.92 -1.92; O 103: -1.30 -2.63 0.01; O 95: 0.24 -1.62 -2.59; O 134: -1.32 0.11 2.98; In 22: 3.05 1.51 -0.96; In 48: 2.18 1.77 2.17; O 133: 2.88 -0.23 -2.19; In 25: 1.38 0.42 -3.45; O 115: -2.78 1.18 -2.33; O 130: 1.59 0.32 3.56", "about_this_form": ["In r²SCAN this form's highest filled level lies over the conduction edge or within 0.3 eV of it, so in a larger cell the band may take its electrons.", "Its H is bonded as at charge +1, and metals nearby trap the two further electrons. Except in Ga-rich films with no In, such forms nearly always lie over their site's form at +1 in HSE06, even with the Fermi level at the conduction edge.", "The film doesn't go back once this defect is undone, so its changes include a lasting rearrangement."], "nuclei": [{"nucleus": "²H of atom 174", "is": "a hydroxyl's H", "neighbours_(and_how_many_O_each_metal_has)": "nearest O at 0.971 and 2.20 Å; its O has Zn at 2.01 Å (4 O), In at 2.12 Å (5 O)", "C_Q_MHz": {"r²SCAN": 0.281, "LAK": 0.28, "HSE06": 0.282}, "η": {"r²SCAN": 0.03, "LAK": 0.03, "HSE06": 0.03}}, {"nucleus": "¹⁷O of atom 76", "is": "a hydroxyl's O", "neighbours_(and_how_many_O_each_metal_has)": "Zn at 2.01 Å (4 O), In at 2.12 Å (5 O); H at 0.971 Å", "from_the_defect_Å": 0.97, "in_the_perfect_film": "Zn at 1.93 Å (4 O), In at 2.07 Å (6 O), In at 2.09 Å (5 O)", "moved_from_there_Å": 0.29, "in_the_perfect_film_in_r²SCAN": {"C_Q_MHz": 4.78, "η": 0.81}, "C_Q_MHz": {"r²SCAN": -6.64, "LAK": -6.88, "HSE06": -6.68}, "η": {"r²SCAN": 0.51, "LAK": 0.45, "HSE06": 0.53}}, {"nucleus": "¹¹⁵In of atom 22", "is": "a metal with a share of the trapped electrons", "neighbours": "O at 2.13, 2.28 and 2.31 Å; nearest metal In at 3.19 Å", "from_the_defect_Å": 3.54, "in_the_perfect_film": "O at 1.99, 2.10, 2.16, 2.17 and 2.23 Å; nearest metal In at 3.03 Å", "moved_from_there_Å": 0.45, "s_electrons_gained_in_r²SCAN": 0.22, "in_the_perfect_film_in_r²SCAN": {"C_Q_MHz": -136, "η": 0.22}, "C_Q_MHz": {"r²SCAN": -297, "LAK": -307, "HSE06": -318}, "η": {"r²SCAN": 0.44, "LAK": 0.41, "HSE06": 0.42}}], "other_atoms_within_4_Å": {"columns": "the atom (and its neighbours), its distance from the defect in Å, C_Q in MHz in the perfect film in r²SCAN, the same here in r²SCAN, LAK and HSE06, and η here in r²SCAN", "rows": ["O 110 (In2Zn, was In3Zn) 2.20 -3.77 -3.79 -3.50 -4.07 0.78", "Zn 66 (4 O) 2.37 10.1 -15.1 -15.4 -15.6 0.49", "Zn 68 (4 O, was 5 O) 2.46 22.3 36.1 36.6 36.2 0.18", "O 88 (InZn2) 2.65 4.97 4.73 4.33 4.99 0.73", "In 51 (5 O, was 6 O) 2.69 290 248 247 262 0.58", "In 18 (5 O) 2.71 203 -351 -348 -371 0.67", "O 96 (In3Zn) 2.90 -1.12 -1.53 -1.43 -1.62 0.35", "O 103 (In3Zn, was In4Zn) 2.93 -0.76 1.22 -1.16 -1.31 0.96", "O 95 (In3Zn) 3.06 3.16 -3.07 -2.85 -3.30 0.92", "O 134 (In4) 3.26 -2.32 -2.91 -2.71 -3.06 0.42", "In 48 (4 O, was 5 O) 3.55 268 -311 -309 -335 0.34", "O 133 (In3) 3.62 4.73 4.84 4.43 5.13 0.80", "In 25 (6 O) 3.74 244 173 174 181 0.57", "O 115 (In3Zn) 3.82 3.11 3.01 2.76 3.21 0.41", "O 130 (In3) 3.91 4.41 5.80 5.37 6.11 0.24"]}, "run_times": ["r²SCAN ground state, with core levels and field gradients, in VASP, 2 runs (174 to 175 atoms): 547 to 627 s each on 16 vCPUs (AMD EPYC, Intel Xeon).", "LAK ground state, with core levels and field gradients, in VASP (175 atoms): 1,001 s on 16 vCPUs (AMD EPYC).", "HSE06 ground state, with core levels and field gradients, in VASP (175 atoms): 2,411 s on 16 vCPUs (Intel Xeon)."]}